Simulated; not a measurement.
{"formula": "CeAgAl3", "space_group": "I4mm", "property": "orbital make-up of the electronic states", "method": {"name": "r²SCAN, with Löwdin's projections of the states", "program": "our DFT code", "known_error": "In our tests on 61 crystals, our DFT code and VASP agreed within 0.05 eV on a centre and 1 point on a share nine times in ten, but another choice of orbitals often changes a share by 10 to 60% of itself, and typically moves a centre by 0.1 eV, or by 0.3 for an early metal's d and 0.7 for a metal's p."}, "notes": ["Our DFT code projects the states on free atoms' orbitals, made orthogonal by Löwdin's method, and our own script averages over energy, so counts and shares are approximate.", "A shell's centre is the mean energy of the middle 80% of its filled states, over all its element's atoms, and its marks are the means around their 10% and 90% points. Its count includes its share of the bonds, so a formally empty shell has one too.", "Energies are from the Fermi level, and states are counted down to −12 eV, or −17 for Ce 5d and Al 3p. A shell may have gaps between its marks, so its centre is a mean and needn't be a level. Weight in a distant band can pull a mark far out, and the centre too.", "Densities of states are of both spins, and are converged to about 5%, except beside narrow peaks and in dips. Those at the Fermi level are averaged over about 0.1 eV, so beside a steep edge they take in its tail.", "The rest of the states lies in shells that aren't named, such as most elements' outer s, or in no orbital, as between the atoms. Most metals' empty p shells aren't projected on, so their neighbours' counts and shares take in part of that weight.", "The d shell of Ce is wide enough to take in part of the neighbours' states, so its weight in the filled states and at the Fermi level can be too high.", "These states are calculated without spin–orbit coupling, which would split Ce 4f.", "The remaining notes are on the crystal's structure and ground state.", "r²SCAN leaves the 4f electron of trivalent Ce at the Fermi level, which can make an insulator a metal. A partly filled 4f shell has several states in r²SCAN, and a calculation can end in one that is up to 0.1 eV per atom above the lowest.", "r²SCAN can give a metal moments that are too large, or that the real one lacks, and can choose the wrong order."], "caution": "The crystal's structure or ground state is in some doubt; see the notes after the results.", "structure": {"cell": {"a": 4.303, "c": 11.121}, "sites": [["Ce", "2a", 0, 0, 0], ["Ag", "2a", 0, 0, 0.3648], ["Al", "2a", 0, 0, 0.5914], ["Al", "4b", 0, 0.5, 0.2366]], "relaxed_in": "r²SCAN", "starting_structure": "a calculated one from the Materials Project"}, "values": {"filled_shells": {"Ce 5d": {"electrons_per_atom": 2.3, "centre_eV": -2.09, "lower_mark_eV": -5.9, "upper_mark_eV": -0.4}, "Ce 4f": {"electrons_per_atom": 1.1, "centre_eV": -0.39, "lower_mark_eV": -1.3, "upper_mark_eV": -0.2}, "Ag 4d": {"electrons_per_atom": 9.7, "centre_eV": -5.91, "lower_mark_eV": -6.5, "upper_mark_eV": -4.9}, "Al 3p": {"electrons_per_atom": 2.2, "centre_eV": -2.97, "lower_mark_eV": -6.9, "upper_mark_eV": -0.7}}, "states_at_the_fermi_level_per_eV_per_atom": 0.29, "mean_states_per_eV_per_atom_in_ranges_from_the_fermi_level": {"−1.5 to 0 eV": 0.62, "−0.3 to 0 eV": 0.47, "0 to 0.3 eV": 0.26, "0 to 1.5 eV": 1.33}, "shares_at_the_fermi_level_percent": {"Al 3p": 33, "Ce 5d": 29, "Ce 4f": 26, "Ag 4d": 2, "the rest": 10}, "states_at_the_fermi_level_per_eV_per_atom_of_its_element": {"Ce 5d": 0.42, "Ce 4f": 0.38, "Ag 4d": 0.035, "Al 3p": 0.16}}, "ground_state": {"method": "r²SCAN", "program": "our DFT code", "energy_above_hull_meV_per_atom": 0, "magnetic_order": "antiferromagnetic", "kind_of_order_is_decided_in_this_method": false}, "notes_on_the_results": {"notes": ["Within 1.5 eV of the Fermi level the density of states, per eV and atom and averaged over about 0.1 eV, is highest (4.79) at the upper end of that range. Within 1.5 eV of the Fermi level it is lowest (0.26) at +0.20 eV.", "The remaining notes are on the crystal's structure and ground state.", "Learned potentials relaxed some other structures of this formula and put them higher, and DFT didn't calculate them, so one may still be lower.", "The magnetic order is undecided, since the lowest states are too close to rank with confidence."]}, "run_times": {"this_property": ["Our DFT code, r²SCAN single point with density of states (10 atoms, 294 k-points, 1,584-point k-mesh for the density of states, spin-polarised): 98 s on 16 vCPUs (Intel Xeon)."]}}